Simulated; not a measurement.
{"formula": "La3Ag5Al6", "space_group": "Pmmn", "property": "Bader charges", "method": {"name": "r²SCAN, with Bader's analysis of the density", "program": "our DFT code", "known_error": "In our tests on over 100 crystals, our DFT code's and VASP's mean charges of an element differed by 0.01 e in the median, and by about 0.3 e at most, in perchlorates, where our DFT code's match a calculation with all the electrons."}, "notes": ["Sites are numbered by element in the order of the structure's list, and are given only where an element's atoms differ by 0.05 e or more.", "A Bader charge is not an oxidation state: in a salt it's usually smaller, and in an alloy it also counts how the atoms share the space.", "Our own script averages the atoms' charges, and gives any maximum of the density on a bond between two like atoms of a non-metal or metalloid to those atoms.", "Electrons between the atoms, as in an electride, count as an atom's unless the density has a maximum there."], "structure": {"origin_choice": 2, "cell": {"a": 4.624, "b": 13.815, "c": 9.294}, "sites": [["La", "2a", 0.25, 0.25, 0.239], ["La", "4e", 0.25, 0.5425, 0.2499], ["Ag", "2a", 0.25, 0.25, 0.735], ["Ag", "4e", 0.25, 0.1126, 0.9665], ["Ag", "4e", 0.25, 0.597, 0.6099], ["Al", "2b", 0.25, 0.75, 0.072], ["Al", "2b", 0.25, 0.75, 0.434], ["Al", "4e", 0.25, 0.1085, 0.5316], ["Al", "4e", 0.25, 0.5951, 0.8949]], "relaxed_in": "r²SCAN", "starting_structure": "a calculated one from the Alexandria database"}, "values": {"mean_charges_e": {"La": 1.39, "Ag": -1.36, "Al": 0.44}, "charges_of_unlike_sites_e": {"La1": 1.48, "La2": 1.35, "Ag1": -1.16, "Ag2": -1.14, "Ag3": -1.68, "Al1": 0.14, "Al2": 0.74, "Al3": 0.43, "Al4": 0.43}, "mean_basin_volumes_Å3": {"La": 22.7, "Ag": 25.9, "Al": 16.6}}, "ground_state": {"method": "r²SCAN", "program": "our DFT code", "energy_above_hull_meV_per_atom": 66, "magnetic_order": "none"}, "run_times": {"this_property": ["Our DFT code, r²SCAN single point with Bader charges (28 atoms, 162 k-points): 65 s on 16 vCPUs (Intel Xeon)."]}}